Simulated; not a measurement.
{"formula": "Ta2V3Ge", "space_group": "P6_3/mmc", "property": "Bader charges", "method": {"name": "r²SCAN, with Bader's analysis of the density", "program": "our DFT code", "known_error": "In our tests on over 100 crystals, our DFT code's and VASP's mean charges of an element differed by 0.01 e in the median, and by about 0.3 e at most, in perchlorates, where our DFT code's match a calculation with all the electrons."}, "notes": ["A Bader charge is not an oxidation state: in a salt it's usually smaller, and in an alloy it also counts how the atoms share the space.", "Our own script averages the atoms' charges, and gives any maximum of the density on a bond between two like atoms of a non-metal or metalloid to those atoms.", "Electrons between the atoms, as in an electride, count as an atom's unless the density has a maximum there.", "The values leave out spin–orbit coupling."], "values": {"mean_charges_e": {"Ta": 0.4, "V": 0.17, "Ge": -1.29}, "mean_basin_volumes_Å3": {"Ta": 17.3, "V": 12.3, "Ge": 17.8}}, "structure": {"cell": {"a": 4.966, "c": 8.381}, "sites": [["Ta", "4f", "1/3", "2/3", 0.0619], ["V", "6h", 0.8271, 0.6542, 0.25], ["Ge", "2a", 0, 0, 0]], "relaxed_in": "r²SCAN", "starting_structure": "a calculated one from the Materials Project"}, "ground_state": {"method": "r²SCAN", "program": "our DFT code", "energy_above_hull_meV_per_atom": 18, "magnetic_order": "none"}, "run_times": {"this_property": ["Our DFT code, r²SCAN single point with Bader charges (12 atoms, 600 k-points): 39 s on 4 vCPUs (AMD EPYC)."]}}